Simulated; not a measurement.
{"material": "amorphous Si₅₃Al₃₃Mg₁₄ oxide", "family": "silicate glasses and oxynitrides", "design": {"base": "Si", "second": "Al", "second_percent": 33, "third": "Mg", "third_percent": 14, "fourth": null, "fourth_percent": 0, "nitrogen": 0}, "nominal_atomic_percent": {"Al": 12.24, "Mg": 5.19, "O": 62.89, "Si": 19.67}, "method": "One cell of this glass, which learned potentials quenched from the melt and DFT then relaxed. One cell's values scatter about the glass's. Springs kept the hot anions from pairing. So fast a quench leaves more disorder than a real glass has, and the composition may really crystallise or unmix. VASP then calculated the cells in r²SCAN+rVV10 at one k-point, without spin. A cell counts as relaxed if no force is over 0.15 eV/Å. A learned potential proposes how the ions follow a strain or a field, and directions in which it slides are pinned. That can leave one cell's modulus a fifth too high. The moduli are Voigt's averages, an upper bound. Neighbours are counted within 1.32 times the cation's usual distance to its three nearest anions, and their means are over the cations. The mean bond length averages each kind of bond's median. The formation energy is from the elements' crystals and molecules, whose runs had their own cutoff and k-meshes, with no correction. The electrons' responses are plain r²SCAN's. The spectrum is of independent electrons on a finer mesh, with the empty bands raised by HSE06's shift. Tauc's line is fitted where α is 30,000 to 200,000 per cm, and no gap is given where it ends well below the cells' lowest transitions. The index is at 633 nm, from ε∞ in a finite field, with that spectrum's dispersion.", "check_against_measurements": {"summary": "Against measurements on dense films and bulk glasses of oxides and oxynitrides, this method's mean error, and its root-mean-square error in a change, were: density 1% low and 5% (45 cases); Young's modulus 18% low and 21% (29 cases); index 1% high and 3% (34 cases); dielectric constant κ 3% low and 37% (76 cases); Tauc gap 13% low and 23% (31 cases, and 1 with no value). Over amorphous materials of all sorts, they were 1% high and 2% for 50 bond lengths, and 1% high and 13% for 53 coordination numbers. No formation energy or thermal conductivity was compared.", "properties": {"density": {"bar": "met", "least_change_taken_as_resolved": "12%"}, "Young's modulus": {"bar": "missed, with an error in a change of 21% (23% among films), against a bar of 11% and 64% for predicting no change", "least_change_taken_as_resolved": "26%"}, "refractive index": {"bar": "missed, with an error in a change of 4.1% among films, against a bar of 3.5% and 19% for predicting no change", "least_change_taken_as_resolved": "7%"}, "dielectric constant κ": {"bar": "missed, with an error in a change of 37% (45% among films), against a bar of 15% and 90% for predicting no change", "least_change_taken_as_resolved": "57%"}, "Tauc gap": {"bar": "missed, with an error in a change of 23%, against a bar of 9% and 39% for predicting no change", "least_change_taken_as_resolved": "26%"}, "mean bond length": {"bar": "missed, with an error in a change of 2.7% among films, against a bar of 2% and 22% for predicting no change", "least_change_taken_as_resolved": "4%"}, "mean coordination number": {"bar": "missed, with an error in a change of 13% (15% among films), against a bar of 10% and 69% for predicting no change", "least_change_taken_as_resolved": "17%"}}}, "atoms_in_the_cell": {"Al": 12, "Mg": 5, "O": 61, "Si": 19}, "density_g_per_cm3": 2.64, "youngs_modulus_gpa": 95.162, "mean_coordination": 4.222, "mean_bond_length_angstrom": 1.744, "formation_energy_ev_per_atom": -3.022, "static_dielectric_constant": 6.303, "refractive_index": 1.561, "tauc_gap_ev": 6.357, "bulk_modulus_gpa": 70.563, "shear_modulus_gpa": 37.312, "electronic_dielectric_constant": 2.406, "hse06_gap_between_levels_at_gamma_ev": 5.876, "failures": [], "structure_from_the_learned_potential": {"cubic_cell_side_angstrom": 10.744, "positions_angstrom": {"Al": [[5.898, 1.071, 1.617], [6.413, 5.086, 9.206], [4.855, 8.607, 1.707], [10.661, 6.153, 9.717], [6.3, 9.857, 8.651], [1.754, 0.253, 9.128], [1.598, 9.846, 2.01], [9.741, 8.626, 2.752], [10.075, 0.242, 5.683], [7.147, 3.492, 1.54], [3.583, 10.018, 7.075], [2.016, 6.718, 5.521]], "Mg": [[0.214, 4.738, 4.988], [7.1, 8.986, 3.694], [6.196, 3.634, 6.655], [10.685, 3.356, 0.413], [0.296, 1.253, 3.232]], "O": [[4.065, 5.185, 1.183], [8.192, 8.608, 1.893], [10.667, 5.364, 0.566], [10.601, 0.498, 9.328], [8.826, 7.075, 6.61], [0.072, 3.189, 3.605], [8.858, 10.501, 0.425], [0.9, 0.93, 5.226], [8.292, 3.338, 4.234], [7.206, 10.232, 7.188], [2.314, 9.464, 8.495], [3.056, 7.089, 9.327], [10.569, 1.557, 1.06], [6.829, 0.001, 4.573], [2.347, 0.804, 7.463], [4.427, 8.688, 0.029], [6.649, 2.187, 0.408], [9.637, 1.26, 7.018], [2.195, 3.271, 1.213], [6.622, 4.854, 0.225], [0.882, 9.902, 0.373], [8.885, 8.208, 4.254], [5.203, 8.736, 3.56], [6.92, 1.87, 2.819], [10.255, 9.321, 6.121], [0.95, 5.023, 8.823], [5.793, 7.115, 1.645], [3.023, 2.446, 5.409], [6.927, 1.956, 5.83], [4.817, 8.909, 8.198], [3.256, 9.525, 5.395], [1.688, 5.497, 2.454], [10.206, 2.994, 9.035], [0.123, 7.554, 2.011], [4.717, 4.414, 5.852], [8.075, 1.624, 9.121], [7.257, 5.092, 7.547], [0.253, 6.854, 5.135], [9.888, 4.681, 6.873], [9.143, 0.904, 4.304], [3.095, 9.037, 2.524], [3.174, 7.172, 4.351], [1.995, 7.444, 7.036], [6.033, 3.316, 8.775], [2.025, 0.814, 2.248], [9.054, 5.928, 9.075], [5.7, 0.628, 9.333], [2.101, 4.947, 5.428], [0.486, 7.71, 9.314], [0.096, 9.963, 2.948], [1.05, 2.994, 6.951], [9.845, 5.394, 3.159], [8.907, 3.528, 1.618], [3.536, 3.967, 3.446], [2.443, 1.271, 10.321], [7.18, 9.002, 9.925], [6.271, 4.584, 2.582], [4.876, 0.397, 6.614], [5.559, 6.57, 9.272], [4.304, 1.594, 1.473], [6.263, 10.092, 1.446]], "Si": [[10.391, 0.196, 0.269], [6.529, 1.961, 9.527], [2.913, 4.496, 2.081], [7.622, 9.466, 0.633], [0.211, 5.982, 2.051], [6.377, 0.359, 6.114], [9.54, 1.544, 8.542], [8.727, 5.758, 7.515], [0.236, 3.953, 7.918], [3.426, 4.0, 5.07], [1.852, 1.758, 6.23], [2.762, 1.696, 1.101], [3.667, 8.665, 4.112], [7.689, 1.698, 4.297], [9.394, 3.785, 3.142], [4.515, 7.774, 9.45], [1.88, 7.865, 8.551], [9.8, 7.889, 5.585], [5.652, 5.552, 1.45]]}}, "structure_relaxed_by_dft": {"cubic_cell_side_angstrom": 10.713, "positions_angstrom": {"Al": [[5.88, 1.076, 1.618], [6.369, 5.061, 9.172], [4.831, 8.604, 1.704], [10.632, 6.127, 9.709], [6.272, 9.808, 8.621], [1.732, 0.246, 9.101], [1.587, 9.805, 2.0], [9.714, 8.6, 2.749], [10.069, 0.245, 5.646], [7.123, 3.482, 1.54], [3.558, 9.988, 7.061], [2.017, 6.684, 5.501]], "Mg": [[0.216, 4.702, 4.994], [7.087, 8.934, 3.698], [6.187, 3.627, 6.634], [10.65, 3.338, 0.42], [0.3, 1.257, 3.207]], "O": [[4.059, 5.17, 1.163], [8.166, 8.582, 1.895], [10.649, 5.336, 0.577], [10.557, 0.486, 9.291], [8.819, 7.065, 6.621], [0.089, 3.192, 3.581], [8.811, 10.479, 0.415], [0.92, 0.943, 5.192], [8.274, 3.34, 4.238], [7.192, 10.185, 7.168], [2.291, 9.43, 8.462], [3.009, 7.072, 9.347], [10.535, 1.545, 1.064], [6.826, 0.001, 4.554], [2.339, 0.806, 7.449], [4.397, 8.688, 0.028], [6.637, 2.177, 0.404], [9.618, 1.265, 6.974], [2.174, 3.27, 1.207], [6.607, 4.84, 0.216], [0.882, 9.868, 0.358], [8.867, 8.177, 4.252], [5.186, 8.738, 3.556], [6.89, 1.886, 2.816], [10.26, 9.299, 6.106], [0.962, 5.011, 8.811], [5.772, 7.117, 1.631], [3.065, 2.44, 5.417], [6.909, 1.951, 5.823], [4.781, 8.871, 8.17], [3.21, 9.494, 5.387], [1.701, 5.499, 2.461], [10.188, 2.974, 9.011], [0.13, 7.545, 1.991], [4.733, 4.44, 5.818], [8.038, 1.633, 9.066], [7.229, 5.08, 7.529], [0.261, 6.821, 5.122], [9.856, 4.663, 6.865], [9.132, 0.909, 4.276], [3.076, 8.995, 2.515], [3.19, 7.134, 4.344], [1.988, 7.38, 7.029], [5.985, 3.302, 8.744], [2.03, 0.8, 2.23], [9.028, 5.881, 9.075], [5.674, 0.607, 9.307], [2.108, 4.92, 5.402], [0.444, 7.692, 9.28], [0.098, 9.934, 2.949], [1.057, 3.0, 6.913], [9.814, 5.395, 3.155], [8.882, 3.518, 1.613], [3.542, 3.937, 3.423], [2.419, 1.286, 10.273], [7.15, 8.947, 9.891], [6.27, 4.596, 2.58], [4.857, 0.383, 6.59], [5.512, 6.541, 9.239], [4.296, 1.619, 1.453], [6.232, 10.067, 1.433]], "Si": [[10.349, 0.189, 0.262], [6.493, 1.949, 9.495], [2.909, 4.487, 2.071], [7.587, 9.43, 0.629], [0.221, 5.971, 2.054], [6.363, 0.353, 6.097], [9.506, 1.536, 8.5], [8.702, 5.739, 7.511], [0.248, 3.941, 7.902], [3.442, 3.993, 5.047], [1.869, 1.76, 6.208], [2.75, 1.699, 1.085], [3.65, 8.64, 4.105], [7.672, 1.697, 4.287], [9.369, 3.786, 3.136], [4.477, 7.75, 9.432], [1.849, 7.835, 8.532], [9.788, 7.866, 5.582], [5.645, 5.551, 1.44]]}}, "run_times": ["melt and quench on the learned potential PET-MAD-S 1.6 (with VASP's single points, to correct its pressure), 6 runs (97 to 100 atoms): 5,001 to 7,138 s each on 4 vCPUs (AMD EPYC).", "r²SCAN+rVV10 relaxation in VASP, 6 runs (97 to 100 atoms): 195 to 387 s each on 16 vCPUs (AMD EPYC, Intel Xeon).", "r²SCAN response to a field in VASP, 4 runs (97 to 100 atoms): 405 to 1,114 s each on 16 vCPUs (AMD EPYC, Intel Xeon).", "r²SCAN response to a field in VASP (again, by damped steps, as the Born charges had missed their sum rule) (100 atoms): 1,058 s on 16 vCPUs (Intel Xeon).", "r²SCAN+rVV10 force constants in VASP, 4 runs (97 to 100 atoms): 223 to 384 s each on 16 vCPUs (AMD EPYC, Intel Xeon).", "r²SCAN+rVV10 elastic constants in VASP, 6 runs (97 to 100 atoms): 590 to 963 s each on 16 vCPUs (AMD EPYC, Intel Xeon).", "HSE06 levels in VASP, 4 runs (97 to 100 atoms): 101 to 153 s each on 16 vCPUs (AMD EPYC, Intel Xeon).", "r²SCAN optical spectrum in VASP, 4 runs (97 to 100 atoms): 390 to 516 s each on 16 vCPUs (AMD EPYC, Intel Xeon)."]}